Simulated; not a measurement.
{"formula": "ScMgGa2", "space_group": "Cmcm", "property": "optical response and colour of a metal", "method": {"name": "r²SCAN", "program": "dft", "known_error": "In our tests on 21 metals, its reflectance near 633 nm missed the measured one by 4 percentage points in the median, but by 19 to 28 in copper, TiN and AuAl₂, and in an earlier test by 38 in VN."}, "notes": ["The spectrum is that of independent particles, without local fields or spin–orbit coupling. The free electrons' damping isn't calculated, but taken as 0.1 eV. The transitions between bands are smeared by 0.1 eV, and their lifetimes, which would smooth peaks and dips, are left out.", "A reflectance is a flat surface's at normal incidence, and the colour is that of its mirror reflection in daylight. They and ε are means over polarisations. The film is free-standing and has that mean ε, and the sunlight is AM1.5G. The sphere is far smaller than the wavelength, and a value for a range is a mean over photon energy.", "The lowest plasmon is taken as the first energy at which ε₁ rises through zero with an ε₂ under 2, or under 5 if that zero is sharp. The strongest peak of energy loss can lie far higher. Over 8 eV ε₁ often grazes zero, so the plasmon can be many eV wide, and another zero could have counted. Its energy hasn't been tested against measurement."], "structure": {"cell": {"a": 4.115, "b": 11.811, "c": 6.395}, "sites": [["Sc", "4c", 0, 0.052, 0.25], ["Mg", "4c", 0, 0.7769, 0.25], ["Ga", "8f", 0, 0.3976, 0.0522]], "relaxed_in": "r²SCAN", "starting_structure": "a calculated one from the Alexandria database"}, "values": {"unscreened_plasma_energy_of_free_electrons_eV": 4.25, "least_unscreened_plasma_energy_over_polarisations_eV": 4.03, "polarisation_of_plasmon_and_onset": "along c", "lowest_plasmon_eV": 13.81, "interband_onset_eV": null, "reflectance_percent": {"450 nm": 56, "550 nm": 54, "633 nm": 55, "650 nm": 55}, "permittivity_at_633_nm": {"ε1": 0.43, "ε2": 22}, "interband_ε2": {"0.5 eV": 32, "0.75 eV": 35, "1 eV": 28, "1.25 eV": 25, "1.5 eV": 23, "2 eV": 22, "3 eV": 15, "5 eV": 8.6}, "colour_CIELAB": {"L*": 79, "a*": 1, "b*": -1, "C*": 2}, "sunlight_absorbed_by_an_opaque_piece_percent": 43, "daylight_through_a_10_nm_film_percent": 22, "width_of_hyperbolic_range_eV": 0.0, "absorption_of_a_small_sphere_in_water_um2_per_um3": {"400 to 700 nm": 14, "700 to 1350 nm": 5.5}, "mean_interband_ε2_from_800_to_2500_nm": 28}, "ground_state": {"method": "r²SCAN", "program": "dft", "energy_above_hull_meV_per_atom": 47, "magnetic_order": "none"}, "notes_on_the_results": {"notes": ["The free electrons' plasma energy is 4.25 eV (4.0 along a, 4.2 along b and 4.6 along c). The plasmon is given for light polarised along c, where the crystal conducts best. That polarisation's ε₁ first rises through zero at 1.00 eV, but with an ε₂ of 21 that is too damped to count as a plasmon. The lowest zero that is sharp, or has little loss, is the plasmon at 13.81 eV.", "For light polarised along c, the ε₂ of the transitions between bands is already over 1 at 0.3 eV, the lowest energy that is looked at, so no onset is given. A clear window, in which it stays under 1 just above the plasmon, is looked for only where the plasmon lies under 5 eV.", "At 633 nm, by axis, ε is 2.6 + 17i along a, −7.7 + 25i along b and 6.3 + 25i along c. Depending on the polarisation, it reflects 49% along a, 63% along b and 54% along c, a contrast of 14 points.", "The absorption of a small sphere of it in water has no strong, clear peak between 0.5 and 5 eV, but rises to 59 μm² per μm³ by 5 eV. The sphere's plasmon needs ε₁ near −3.5 and a small ε₂.", "From 0.90 eV to 2.93 eV, ε₁ is negative for one polarisation and positive for another, and that is the widest of several such stretches. But to count as hyperbolic it has to be larger in size than ε₂ in both, and no such range is 0.05 eV wide. Within that stretch it comes nearest at 2.36 eV, where ε is 4.4 + 16i along a, −7.4 + 17i along b and 2.0 + 24i along c.", "The remaining notes are on the crystal's structure and ground state.", "The crystal lies 47 meV per atom above another structure of this formula, one from Alexandria in space group P4/mmm."]}, "run_times": {"this_property": ["r²SCAN single point with independent-particle optics (8 atoms, 384 k-points, 104 bands, k·p interpolation between the k-points): 77 s on 4 vCPUs (AMD EPYC)."]}}